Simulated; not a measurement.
{"formula": "MgF2", "space_group": "P4_2/mnm", "property": "relaxed structure and ground state", "method": {"name": "BEEF-vdW", "program": "VASP 6.6.1", "in_general": "The crystal is relaxed with density functional theory in VASP, a plane-wave PAW code, using BEEF-vdW, a nonlocal van der Waals functional that was trained on molecules, solids and surfaces, with spin. DFT starts from a learned potential's guess (PET-MAD or PET-OMat) where that lies near the starting structure, and from the starting structure too where the guess goes far. A few collinear magnetic orders are tried wherever a moment survives, and the relaxation keeps the starting symmetry unless such an order lowers it. All this is at 0 K, for perfectly ordered crystals, without zero-point energy, spin–orbit coupling or a Hubbard U. VASP gives the energies, forces and stresses, and our own optimiser moves the atoms and the cell, with the stress corrected for the finite cutoff."}, "structure": {"cell": {"a": 4.736, "c": 3.114}, "sites": [["Mg", "2a", 0, 0, 0], ["F", "4f", 0.3036, 0.3036, 0]], "relaxed_in": "BEEF-vdW", "starting_structure": "a measured one from the Crystallography Open Database", "before_relaxation": {"space_group": "P4_2/mnm", "cell": {"a": 4.625, "c": 3.052}, "sites": [["Mg", "2a", 0, 0, 0], ["F", "4f", 0.303, 0.303, 0]]}}, "values": {"volume_Å3_per_atom": 11.64, "density_g_per_cm3": 2.96, "formation_energy_eV_per_atom": -3.684, "band_gap_eV": 7.1, "least_direct_gap_eV": 7.1, "magnetic_order": "none"}, "measured": ["Measured at an unlisted temperature: a = 4.625 Å and c = 3.052 Å (Baur, Acta Crystallographica, 1956; COD 9007434). The relaxed volume is 7.0% larger. In the measured cell, the relaxed fractional coordinates put every atom within 0.01 Å of its measured place."], "notes_on_the_results": {"notes": ["Relaxed MgF₂: space group P4_2/mnm, 6 atoms in the primitive cell, 11.64 Å³ per atom, 2.96 g/cm³", "Neighbours: Mg has 6 F (2 at 2.03 and 4 at 2.04 Å) [MgF₆ octahedron, angles 80 to 100°]. F has 3 Mg (1 at 2.03 and 2 at 2.04 Å). The shortest Mg–Mg distance is 3.11 Å.", "Formation energy: −3.684 eV per atom, from hcp Mg (space group P6_3/mmc) and F₂ molecules.", "Magnetism: no moments survive from a start with parallel spins.", "Band gap (BEEF-vdW): 7.10 eV, direct, at Γ."]}, "run_times": {"this_calculation": ["VASP, BEEF-vdW single point, 2 runs (6 atoms): 21 s (72 k-points, spin-polarised, light settings) and 30 s (300 k-points) on 16 vCPUs (AMD EPYC).", "The learned potential PET-OMat, finite-difference Hessian to precondition DFT's relaxation (6 atoms): 6 s on 4 vCPUs (Intel Xeon).", "VASP, BEEF-vdW relaxation (6 atoms, 72 k-points, 3 steps): 41 s on 16 vCPUs (AMD EPYC).", "VASP, BEEF-vdW single point with band energies (6 atoms, 128 k-points, bands at 93 k-points): 39 s on 16 vCPUs (AMD EPYC).", "Together these used 35 vCPU-minutes."]}}